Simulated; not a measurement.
{"formula": "Fr2MoI6", "space_group": "Fm-3m", "property": "band gap", "method": {"name": "HSE06, without phonons or spin–orbit coupling", "program": "dft", "known_error": "In our one test on a magnet of a 4d or 5d metal HSE06's gap was about 2 eV wider than the measured one, and in 44 magnetic insulators of 3d metals it missed by 0.7 eV on average."}, "notes": ["Whether the gap is direct is judged in the zone of the magnetic cell, which is twice as large as the crystal's primitive cell and folds its bands.", "Spin–orbit coupling, which is left out, may narrow this gap.", "In our tests on 207 iodides, it took 0.2 eV off the gap in the median, and up to 0.5.", "HSE06 with spin–orbit coupling isn't set up here for magnets.", "An atomic sphere holds only a third to three quarters of a 4d or 5d ion's spin.", "The remaining notes are on the crystal's structure and ground state.", "Nearly all the compounds of Fr from which the hull is built are copies of like elements' compounds, so a missing competing phase is likelier than usual.", "r²SCAN+U+rVV10 can choose the wrong magnetic order, or give one to a crystal that really has none."], "caution": "The crystal's structure or ground state is in some doubt; see the notes after the results.", "values": {"band_gap_eV": 0.52, "gap_type": "direct", "least_direct_gap_eV": 0.52, "band_gap_with_spin_orbit_eV": null, "sizes_of_the_largest_moments_within_atomic_spheres_μB": {"Mo": 1.73}}, "structure": {"cell": {"a": 11.504}, "sites": [["Fr", "8c", 0.25, 0.25, 0.25], ["Mo", "4a", 0, 0, 0], ["I", "24e", 0.2458, 0, 0]], "relaxed_in": "r²SCAN+U+rVV10 (U = 2.7 eV on Mo)", "starting_structure": "a guess, made by putting other elements into another crystal's structure, with its cell estimated from like compounds, by learned potentials and a fit to DFT's volumes"}, "ground_state": {"method": "r²SCAN+U+rVV10", "program": "dft", "energy_above_hull_meV_per_atom": 50, "band_gap_eV": 0.0, "band_gap_with_spin_orbit_eV": 0.0, "magnetic_order": "antiferromagnetic"}, "notes_on_the_results": {"notes": ["The structure was relaxed as a metal's, since r²SCAN+U+rVV10 leaves it no gap.", "The remaining notes are on the crystal's structure and ground state.", "The crystal comes out as a metal with its U, which suits insulators: a U favours moments, and an order of charges or orbitals that would open a gap can be missed.", "Spin–orbit coupling takes the ground state's density of states at the Fermi level from 1.26 to 0.83 per eV per atom. So large a change may come from a sharp peak, and is then unreliable."]}, "run_times": {"this_property": ["HSE06 single point with band energies, 3 runs (18 atoms, 4 k-points, spin-polarised): from 37 s (bands at 3 k-points) to 42 s (bands at 2 k-points) on 32 vCPUs (Intel Xeon), summing to 2.0 min.", "PBEsol+U single point, 6 runs (18 atoms, 4 k-points, spin-polarised): 31 to 56 s each on 4 vCPUs (Intel Xeon), summing to 4.0 min.", "PBEsol+U search for the lowest filling of the orbitals (18 atoms, 4 k-points, spin-polarised, light settings): 33 s on 4 vCPUs (Intel Xeon).", "Together these used 82 vCPU-minutes."]}}